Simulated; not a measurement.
{"formula": "Li2Mg2US6", "space_group": "C2/m", "property": "Bader charges", "method": {"name": "r²SCAN, with Bader's analysis of the density", "program": "our DFT code", "known_error": "In our tests on over 100 crystals, our DFT code's and VASP's mean charges of an element differed by 0.01 e in the median, and by about 0.3 e at most, in perchlorates, where our DFT code's match a calculation with all the electrons."}, "notes": ["A Bader charge is not an oxidation state: in a salt it's usually smaller, and in an alloy it also counts how the atoms share the space.", "Our own script averages the atoms' charges, and gives any maximum of the density on a bond between two like atoms of a non-metal or metalloid to those atoms.", "The values leave out spin–orbit coupling.", "The remaining notes are on the crystal's structure and ground state.", "With spin–orbit coupling a gap in r²SCAN is usually too narrow, so it needn't be nearer the real one than the gap without."], "structure": {"cell": {"a": 6.445, "b": 11.056, "c": 6.483, "beta": 108.96}, "sites": [["Li", "4g", 0, 0.1656, 0], ["Mg", "4h", 0, 0.3323, 0.5], ["U", "2c", 0, 0, 0.5], ["S", "4i", 0.2477, 0, 0.2646], ["S", "8j", 0.239, 0.1653, 0.7395]], "relaxed_in": "r²SCAN", "starting_structure": "a calculated one from the Alexandria database"}, "values": {"mean_charges_e": {"Li": 0.91, "Mg": 1.71, "U": 2.2, "S": -1.24}, "mean_basin_volumes_Å3": {"Li": 3.8, "Mg": 5.7, "U": 16.9, "S": 30.4}}, "ground_state": {"method": "r²SCAN", "program": "our DFT code", "energy_above_hull_meV_per_atom": 62, "magnetic_order": "none"}, "notes_on_the_results": {"notes": ["The remaining notes are on the crystal's structure and ground state.", "At its size, the gap in r²SCAN is typically 20 to 40% too narrow, by our tests, and can be under half the real one."]}, "run_times": {"this_property": ["Our DFT code, r²SCAN single point with Bader charges (11 atoms, 192 k-points): 38 s on 4 vCPUs (Intel Xeon)."]}}